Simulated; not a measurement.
{"formula": "AgAlTeSe", "space_group": "Cc", "property": "surface energy and band edges", "of": {"face": "(1 1 -1)", "terminations": ["Se, with Al at 0.39 Å beneath it as cut", "Ag, with Se at 0.71 Å beneath it as cut"]}, "method": {"name": "r²SCAN+rVV10 on a slab, with HSE06 for the band edges that are marked so", "program": "dft", "known_error": "In our tests on ten faces, ionisation energies were on average 0.4 eV off in HSE06 and 0.8 in r²SCAN, and up to 1.1 and 1.7 too low (MgO), and seven faces' affinities 0.3 and 0.4 eV off on average, and up to 0.9 and 1.2; the surface energy is untested."}, "notes": ["The cut breaks 5.0 Ag–Se (2.65 Å), 2.5 Ag–Te (2.78 Å) and 2.5 Al–Se (2.40 Å) bonds per nm², for the two new faces together.", "The slab's two sides differ, so its energy and stress are their means, and any pair of numbers is in the order of the terminations.", "The slab is bare and stoichiometric. A learned potential (PET-OMat) chose its cut and starting positions, from which r²SCAN+rVV10 relaxed it, with its middle held. A reconstruction may have been missed.", "The values leave out spin–orbit coupling.", "The remaining notes are on the crystal's structure and ground state.", "r²SCAN+rVV10 puts Cu's and Ag's filled d levels too high, so such a compound's gap is typically 0.6 to 1.1 eV too narrow, and can close."], "caution": "Some of these results are doubtful; see the notes after them.", "structure": {"cell": {"a": 8.705, "b": 8.71, "c": 7.09, "beta": 126.13}, "sites": [["Ag", "4a", 0, 0.1357, 0], ["Al", "4a", 0.023, 0.3859, 0.4986], ["Te", "4a", 0.1528, 0.1362, 0.7495], ["Se", "4a", 0.1247, 0.3927, 0.2487]], "relaxed_in": "r²SCAN+rVV10", "starting_structure": "a calculated one from the Open Quantum Materials Database", "slab": {"atoms": 32, "thickness_A": 21.5, "surface_cell": {"a": 6.16, "b": 7.2, "gamma": 114.3}}}, "values": {"mean_surface_energy_J_per_m2": 0.5, "ionisation_energy_eV": [5.65, 5.47], "electron_affinity_eV": [3.98, 3.8], "ionisation_energy_hse06_eV": [5.97, 5.75], "electron_affinity_hse06_eV": [3.82, 3.6], "mean_tensile_surface_stress_averaged_over_directions_N_per_m": -0.2, "outer_atoms_move_out_from_slab_middle_A": [{"Se": -0.14}, {"Ag": -0.96}]}, "ground_state": {"method": "r²SCAN+rVV10", "program": "dft", "energy_above_hull_meV_per_atom": 25, "magnetic_order": "none"}, "notes_on_the_results": {"notes": ["Relaxing forms new Ag–Ag bonds of 2.88 Å.", "It moves Ag atoms by up to 1.2 Å, so the values are of a face that has rearranged, and may no longer end as it was cut.", "Another cut of this face gives 0.49 J/m², as the mean of its two sides."]}, "run_times": {"this_property": ["The learned potential PET-OMat, first guess at the structure, which DFT may not use (8 atoms): 10 s on 4 vCPUs (AMD EPYC).", "The learned potential PET-OMat, screening and relaxations of candidate slabs, 3 runs (at most 128 atoms): from 54 s (1 face) to 3.2 min (14 faces) on 16 vCPUs (Intel Xeon), summing to 5.0 min.", "r²SCAN+rVV10 relaxation in a fixed cell, 12 runs (9 k-points, cell with vacuum): from 21 s (24 atoms, 6 steps) to 44 s (32 atoms, 5 steps) on 16 vCPUs (AMD EPYC), summing to 6.5 min.", "r²SCAN+rVV10 single point, 11 runs: from 12 s (8 atoms, 54 k-points) to 45 s (24 atoms, 9 k-points, cell with vacuum) on 4 vCPUs (AMD EPYC), summing to 4.6 min.", "r²SCAN+rVV10 single point, 14 runs (cell with vacuum): from 16 s (24 atoms, 12 k-points) to 30 s (32 atoms, 12 k-points) on 16 vCPUs (AMD EPYC), summing to 5.0 min.", "r²SCAN+rVV10 single point with band energies, 6 runs (bands at 20 k-points, cell with vacuum): from 44 s (32 atoms, 12 k-points) to 64 s (40 atoms, 9 k-points) on 16 vCPUs (AMD EPYC), summing to 5.3 min.", "r²SCAN+rVV10 single point with band energies, 2 runs (8 atoms, bands at 1 k-point): 7 s (32 k-points) and 9 s (48 k-points) on 4 vCPUs (AMD EPYC).", "HSE06 single point with band energies (8 atoms, 48 k-points, bands at 3 k-points): 20 s on 16 vCPUs (AMD EPYC).", "HSE06 single point, 6 runs (24 atoms, 4 k-points, cell with vacuum): 28 to 34 s each on 16 vCPUs (AMD EPYC), summing to 3.1 min.", "Together these used 7.1 vCPU-hours.", "These runs were for 6 cuts of its faces together."]}}